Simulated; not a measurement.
{"formula": "RbCaGeBr5", "space_group": "C2/c", "property": "band gap", "method": {"name": "HSE06, without phonons or spin–orbit coupling, but for the values that name the coupling", "program": "dft"}, "notes": ["HSE06's band edges were sought on its k-mesh, at points where the ground state's bands lie at or near their edges, and where its own levels pointed to a narrower gap. So a place that symmetry doesn't fix is usually taken from those bands, and is only rough.", "Coordinates of k are in the reciprocal axes of the conventional cell."], "structure": {"cell": {"a": 10.281, "b": 11.46, "c": 10.539, "beta": 114.44}, "sites": [["Rb", "4e", 0, 0.0873, 0.25], ["Ca", "4c", 0.25, 0.25, 0], ["Ge", "4e", 0, 0.4922, 0.25], ["Br", "4e", 0, 0.7891, 0.25], ["Br", "8f", 0.0264, 0.3401, 0.0839], ["Br", "8f", 0.2098, 0.0179, 0.0817]], "relaxed_in": "r²SCAN+rVV10", "starting_structure": "a calculated one from the Alexandria database"}, "values": {"band_gap_eV": 4.04, "gap_type": "indirect", "valence_top_at": "near k = (0.33, 0.06, −0.58)", "conduction_bottom_at": "zone-boundary point k = (0.5, 0.5, −0.5)", "least_direct_gap_eV": 4.1, "least_direct_gap_at": "near k = (0.32, 0.4, −0.52)", "band_gap_with_spin_orbit_eV": 4.01}, "ground_state": {"method": "r²SCAN+rVV10", "program": "dft", "energy_above_hull_meV_per_atom": 64, "band_gap_eV": 3.44, "magnetic_order": "none"}, "notes_on_the_results": {"notes": ["At their nearest, the two edges' k-points lie 0.28 Å⁻¹ apart.", "The gap with spin–orbit coupling is HSE06's, less the 0.03 eV that the coupling takes from the gap in r²SCAN on this structure."], "on_the_method": {"known_error": "In our tests on ten ionic halides to which it gave 4 to 6 eV, HSE06 was 1.1 to 2.6 eV narrower than the measured band gap."}}, "run_times": {"this_property": ["HSE06 single point with band energies (16 atoms, 12 k-points, bands at 6 k-points): 40 s on 16 vCPUs (Intel Xeon).", "r²SCAN single point (16 atoms, 18 k-points): 11 s on 4 vCPUs (Intel Xeon).", "r²SCAN single point (16 atoms, 96 k-points): 5 s on 16 vCPUs (AMD EPYC).", "r²SCAN single point with band energies, 2 runs (16 atoms, 18 k-points): 19 s (bands at 50 k-points) and 22 s (bands at 58 k-points) on 16 vCPUs (Intel Xeon).", "r²SCAN+SOC single point with band energies (16 atoms, 18 k-points, with a search for the band edges over many further k-points): 20 s on 16 vCPUs (Intel Xeon).", "Together these used 29 vCPU-minutes.", "Of these, the runs added for a study of the band edges with spin–orbit coupling (methods run: r²SCAN, r²SCAN+SOC) used 18 vCPU-minutes.", "A calculation may also rest on runs that weren't added for it."]}}